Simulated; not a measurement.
{"formula": "Mg2IrBi", "space_group": "P4/mmm", "property": "Mössbauer parameters", "of": {"nucleus": "193Ir"}, "method": {"name": "r²SCAN", "program": "dft", "known_error": "These runs use's own PAW data, which differ from the ground state's."}, "notes": ["Spin–orbit coupling is left out, which can move the gradients at and beside Ir and Bi. In our tests it moved some heavy elements' by next to nothing, and Bi's in Bi₂Se₃ by over half."], "values": {"sites": {"Ir": {"isomer_shift_mm_per_s": -0.1, "quadrupole_splitting_mm_per_s": 3.13, "Vzz_1e21_V_per_m2": 20.3, "asymmetry": 0, "Vzz_axis": "along c"}}}, "structure": {"cell": {"a": 3.192, "c": 8.074}, "sites": [["Mg", "2g", 0, 0, 0.1801], ["Ir", "1c", 0.5, 0.5, 0], ["Bi", "1d", 0.5, 0.5, 0.5]], "relaxed_in": "r²SCAN", "starting_structure": "a calculated one from the Alexandria database"}, "ground_state": {"method": "r²SCAN", "program": "dft", "energy_above_hull_meV_per_atom": 95, "magnetic_order": "none"}, "notes_on_the_results": {"notes": ["The parameters are for atoms at rest. Velocities are for the γ ray of 73 keV. The splitting has the sign of eQVzz, for the ground level's tabulated quadrupole moment Q of +751 mb (Stone, IAEA, INDC(NDS)-0833, 2021).", "By Löwdin's projections in the DFT code, Ir's d orbitals hold 8.71 electrons, and dxy + dx²−y² − (dxz + dyz)/2 − dz² is −0.17, with z along the axis of Vzz. These counts move charge from anions to cations, so they compare only between sites with like neighbours, and to about 0.03 electron. A positive imbalance makes Vzz more positive, but uneven p orbitals, which aren't counted, often outweigh it.", "The isomer shift is against Ir metal, from the density at the nucleus by a straight line that is fitted to the measured shifts of 7 sites. So few sites make the known error itself unsure, and five of them are complex ions, which we calculated in salts of our own choice."]}, "run_times": {"this_property": ["r²SCAN single point with electric field gradients (4 atoms, 12,168 k-points): 96 s on 4 vCPUs (Intel Xeon).", "r²SCAN single point with electric field gradients on a coarser k-mesh as a check (4 atoms, 4,536 k-points): 22 s on 4 vCPUs (Intel Xeon).", "r²SCAN single point (4 atoms, 2,560 k-points): 21 s on 4 vCPUs (AMD EPYC).", "Together these used 9.3 vCPU-minutes."]}}